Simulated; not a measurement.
{"material": "C49-TiSi₂ on AlGaSb₂(001)", "family": "semiconductors under one contact", "design": {"semiconductor": "AlGaSb2", "face": "(001)", "contact": "C49-TiSi2"}, "name": "C49-TiSi₂ on AlGaSb₂(001)", "semiconductor": "AlGaSb2", "semiconductor_face": "(001)", "contact": "C49-TiSi2", "contact_structure": "C49", "contact_space_group": "Cmcm", "spin": "none, so any magnetic order is left out", "terminating_element": null, "segregated_element": null, "method": "Periodic cells of alternating semiconductor and contact, each with two interfaces and its own orientation of the contact, which takes the strain. The learned potential PET-MAD chose each cell's endings and arrangement. Our DFT code then relaxed all but the semiconductor's middle in r²SCAN (PAW, 480 eV). A barrier joins r²SCAN's Fermi level to the bulk's HSE06 band edges through the electrostatic potential in that middle, with spin–orbit coupling in the valence edge. It and the interface energy are means of the cell's two interfaces. The interface energy is against the bulk semiconductor and the strained contact, whose strain energy is the learned potential's, at the chemical potentials given, which are in the middle of any range that is left free, and against the pure element for any added atoms. That with no reservoir has each cell at the potentials that favour it least, of those that the two crystals allow with the difference between the two mixed elements held as given. A relaxation has settled once its forces are under 0.12 eV/Å and the next step promises under 0.03 eV, or once they are under 0.35 eV/Å and two steps have gained under 0.03 eV.", "check_against_measurements": {"summary": "The calculated electron barriers were compared with 84 published values, for cleanly laid metals and a few silicides on 16 semiconductors, and their difference between two semiconductors under one contact was 0.42 eV off (root mean square), or 0.38 eV without two partly finished cases. Diamond, SiC, GaN and ZnO were then set aside, as their barriers had been 0.6 to 1.2 eV off in separate checks of changing the contact, and on the other eleven it was 0.30 eV off, against 0.58 eV for predicting none, with barriers that were 0.16 eV too low on average, and nearly 0.4 eV on ZnS, ZnTe and CdTe. The difference between two contacts on one III–V crystal was worse than predicting none, and so was that between two nitrides or other such compounds on Si or Ge. On Ge, counting a later comparison, six of the seven contacts that were calculated under 0.35 eV measure 0.49 to 0.60. The ordered alloys, InAs, GaSb, AlSb, AlP, BP, BAs, BeTe, CdSe, the polar faces of CdS, compound contacts on any of these but Si and Ge, hole barriers, interface energies and the effect of changing the face are unchecked.", "properties": {"electron barrier": {"bar": "missed, with an error in a change of 0.42 eV, against a bar of 0.40 and 1.50 for predicting no change, once two partly finished cases are counted", "least_change_taken_as_resolved": "0.45 eV"}}, "failed": {"a barrier's change between two contacts on one III–V crystal": "an error in a change of 0.22 eV, against a bar of 0.40 and 0.17 for predicting no change", "a barrier's change between two nitrides or other such compounds on Si or Ge": "an error in a change of 0.36 eV, against a bar of 0.40 and 0.26 for predicting no change"}}, "notes": ["every interface is clean and at 0 K; the search lets the outer 3 to 4 Å of each crystal mix, which for a reactive metal can take up most or all of the contact, as that may be only 11 Å thick", "the search is short and can miss the lowest arrangement, and the barriers have no image lowering or band bending", "the k-mesh is shifted to leave out the zone's centre, so states at a band's very edge aren't sampled; a negative barrier means that the Fermi level lies in the band, and its size is rough", "VASP supplied the band edges' small steps from the k-mesh to the true extrema, and the spin–orbit shift", "the two mixed elements' chemical potentials differ as the energies of formation of AlSb and GaSb do, or as nearly as the contact allows", "AlGaSb₂ is an ordered crystal, which stands for the alloy with equal parts", "a parent compound's calculated gap is 0.2 to 0.4 eV too narrow, so this crystal's is probably narrower than the real alloy's"], "caution": "Some of these results are doubtful; see the notes after them.", "electron_barrier_eV": 0.45, "hole_barrier_eV": 0.4, "hse06_band_gap_eV": 0.85, "interface_energy_J_per_m2": 1.09, "interface_energy_with_no_reservoir_J_per_m2": 1.68, "values_are": "means over the cells", "cells_without_a_result": 0, "barrier_standard_error_eV": 0.1, "barrier_standard_error_is": "from the 0.14 eV by which such a contact's cells usually scatter", "chemical_potentials_against_the_elements_eV": {"Al": -0.3, "Ga": -0.23, "Sb": -0.23, "Ti": -0.83, "Si": -0.41}, "cells": [{"contact_face": "(110)", "contact_strains_percent": [-1.3, -3.4], "area_angstrom2": 95.0, "formula": "Al20Ga22Sb45Si50Ti33", "electron_barrier_eV": 0.43, "hole_barrier_eV": 0.42, "interface_energy_J_per_m2": 1.08, "k_mesh": [4, 4, 1], "largest_force_eV_per_angstrom": 0.051, "relaxation_settled": true, "thickest_mixed_layer_angstrom": 0.4, "contact_atoms": 83, "contact_atoms_over_3.6_angstrom_from_the_semiconductors": 54, "structure_from_the_learned_potential": {"lattice_angstrom": [[4.358, 8.716, 0.0], [-8.716, 4.358, 0.0], [2.436, -0.412, 38.934]], "species": ["Si", "Si", "Si", "Si", "Si", "Si", "Si", "Si", "Si", "Si", "Si", "Si", "Si", "Si", "Si", "Si", "Ti", "Ti", "Ti", "Ti", "Ti", "Ti", "Ti", "Ti", "Ga", "Ga", "Sb", "Sb", "Sb", "Sb", "Sb", "Al", "Al", "Al", "Al", "Al", "Sb", "Sb", "Sb", "Sb", "Sb", "Ga", "Ga", "Ga", "Ga", "Ga", "Sb", "Sb", "Sb", "Sb", "Sb", "Al", "Al", "Al", "Al", "Al", "Sb", "Sb", "Sb", "Sb", "Sb", "Ga", "Ga", "Ga", "Ga", "Ga", "Sb", "Sb", "Sb", "Sb", "Sb", "Al", "Al", "Al", "Al", "Al", "Sb", "Sb", "Sb", "Sb", "Sb", "Ga", "Ga", "Ga", "Ga", "Ga", "Sb", "Sb", "Sb", "Sb", "Sb", "Al", "Al", "Al", "Al", "Al", "Sb", "Sb", "Sb", "Sb", "Sb", "Ga", "Ga", "Ga", "Ga", "Ga", "Sb", "Sb", "Sb", "Sb", "Ti", "Sb", "Si", "Si", "Ti", "Ti", "Ti", "Ti", "Ti", "Ti", "Ti", "Ti", "Si", "Si", "Si", "Si", "Si", "Si", "Si", "Si", "Si", "Si", "Si", "Si", "Si", "Si", "Si", "Si", "Ti", "Ti", "Ti", "Ti", "Ti", "Ti", "Ti", "Ti", "Si", "Si", "Si", "Si", "Si", "Si", "Si", "Si", "Si", "Si", "Si", "Si", "Si", "Si", "Si", "Si", "Ti", "Ti", "Ti", "Ti", "Ti", "Ti", "Ti", "Ti"], "cartesian_positions_angstrom": [[2.864, 6.64, -16.851], [-3.708, 4.444, -16.842], [-0.38, 5.542, -16.812], [-2.62, 12.078, -16.769], [-1.249, 2.637, -16.22], [-6.718, 8.068, -16.216], [-3.417, 9.178, -16.212], [-0.213, 10.233, -16.192], [-4.585, 7.152, -15.786], [1.955, 9.313, -15.778], [-1.308, 8.156, -15.774], [0.863, 1.67, -15.725], [-2.186, 5.414, -15.154], [1.144, 6.524, -15.1], [-4.429, 11.944, -15.094], [-5.443, 4.288, -15.029], [-3.205, 3.021, -14.741], [-5.376, 9.563, -14.738], [0.088, 4.096, -14.628], [-2.16, 10.672, -14.601], [0.297, 8.782, -13.997], [-2.963, 7.682, -13.966], [-0.809, 1.149, -13.939], [-6.181, 6.557, -13.938], [-0.648, 6.306, -13.295], [-3.881, 5.304, -13.214], [-7.281, 4.308, -12.65], [-1.744, 3.626, -12.429], [2.107, 4.385, -12.379], [-1.75, 9.269, -12.136], [2.131, 8.463, -12.023], [-2.322, 6.672, -11.194], [-6.462, 6.411, -10.945], [-2.266, 11.295, -10.621], [2.135, 6.338, -10.557], [-2.127, 1.892, -10.497], [-4.323, 6.519, -9.349], [-0.196, 6.513, -9.348], [0.147, 2.136, -9.206], [-4.386, 2.305, -9.162], [-4.385, 10.856, -9.108], [-4.334, 4.449, -7.66], [-4.343, 8.63, -7.683], [0.003, 0.004, -7.648], [-0.018, 4.374, -7.724], [-0.035, 8.704, -7.75], [-6.537, 4.358, -6.152], [2.179, 4.358, -6.152], [2.179, 8.716, -6.152], [-2.179, 4.358, -6.152], [-2.179, 8.716, -6.152], [-2.179, 10.896, -4.608], [-6.537, 6.537, -4.608], [2.179, 6.537, -4.608], [-2.179, 2.179, -4.608], [-2.179, 6.537, -4.608], [-4.358, 2.179, -3.064], [-4.358, 6.537, -3.064], [-4.358, 10.896, -3.064], [0.0, 2.179, -3.064], [0.0, 6.537, -3.064], [-4.358, 4.358, -1.532], [-4.358, 8.716, -1.532], [0.0, 0.0, -1.532], [0.0, 4.358, -1.532], [0.0, 8.716, -1.532], [-6.537, 4.358, 0.0], [2.179, 4.358, 0.0], [2.179, 8.716, 0.0], [-2.179, 4.358, 0.0], [-2.179, 8.716, 0.0], [-2.179, 10.896, 1.544], [-6.537, 6.537, 1.544], [2.179, 6.537, 1.544], [-2.179, 2.179, 1.544], [-2.179, 6.537, 1.544], [-4.358, 2.179, 3.088], [-4.358, 6.537, 3.088], [-4.358, 10.896, 3.088], [0.0, 2.179, 3.088], [0.0, 6.537, 3.088], [-4.358, 4.358, 4.62], [-4.358, 8.716, 4.62], [0.0, 0.0, 4.62], [0.0, 4.358, 4.62], [0.0, 8.716, 4.62], [-6.537, 4.358, 6.152], [2.179, 4.358, 6.152], [2.179, 8.716, 6.152], [-2.179, 4.358, 6.152], [-2.179, 8.716, 6.152], [-2.193, 10.908, 7.713], [-6.541, 6.55, 7.635], [2.061, 6.54, 7.718], [-2.131, 2.173, 7.734], [-2.135, 6.513, 7.655], [-4.354, 6.566, 9.11], [-4.427, 10.783, 9.184], [0.102, 2.221, 9.268], [-0.089, 6.598, 9.331], [0.018, 10.838, 9.293], [-3.498, 8.661, 10.507], [-4.334, 12.991, 10.576], [-4.402, 4.447, 10.637], [-1.017, 8.737, 10.806], [0.016, 4.356, 10.898], [-6.552, 3.673, 12.127], [2.46, 9.369, 12.208], [-2.289, 4.469, 12.274], [1.835, 5.697, 12.376], [-4.152, 2.133, 12.502], [-4.382, 7.949, 12.932], [-1.114, 8.913, 13.389], [1.066, 2.5, 13.47], [-5.412, 5.546, 13.927], [-8.587, 4.484, 13.938], [1.119, 7.748, 13.973], [-2.078, 6.635, 14.028], [-1.83, 11.247, 14.643], [-5.164, 10.144, 14.663], [0.326, 4.708, 14.668], [-2.938, 3.649, 14.777], [0.443, 10.025, 15.074], [-2.893, 8.921, 15.081], [-0.716, 2.335, 15.099], [-6.178, 7.801, 15.156], [2.802, 8.273, 15.738], [-3.75, 6.037, 15.786], [-7.021, 5.013, 15.791], [-0.458, 7.145, 15.811], [-3.786, 11.661, 16.168], [1.662, 6.214, 16.229], [-4.913, 4.024, 16.229], [-1.603, 5.122, 16.248], [-4.649, 8.777, 16.851], [0.77, 3.302, 16.862], [-1.356, 9.861, 16.816], [-2.461, 2.225, 16.876], [-2.413, 7.51, 17.372], [-5.68, 6.42, 17.404], [0.874, 8.591, 17.388], [-0.23, 0.958, 17.408], [-3.211, 4.449, 18.096], [-6.484, 3.355, 18.095], [0.064, 5.536, 18.111], [-5.374, 10.99, 18.079], [-0.978, 3.191, 18.637], [0.114, 10.816, 18.603], [-6.421, 8.643, 18.609], [-3.137, 9.729, 18.594], [2.526, 9.046, 19.267], [-0.744, 7.95, 19.254], [-7.283, 5.778, 19.269], [-4.008, 6.87, 19.259], [-4.065, 12.473, 19.677], [1.388, 7.027, 19.669], [-5.155, 4.85, 19.678], [-1.893, 5.934, 19.682], [-4.919, 9.612, 20.322], [0.528, 4.163, 20.35], [-1.649, 10.707, 20.336], [-2.764, 3.071, 20.352], [-2.686, 8.351, 20.847], [-5.952, 7.264, 20.844], [0.574, 9.445, 20.836], [-0.518, 1.81, 20.859], [-3.5, 5.288, 21.565], [-6.751, 4.213, 21.541], [-0.214, 6.382, 21.526], [3.047, 7.473, 21.539]]}, "structure_relaxed_in_r2scan": {"lattice_angstrom": [[4.358, 8.716, 0.0], [-8.716, 4.358, 0.0], [2.403, -0.366, 39.035]], "species": ["Si", "Si", "Si", "Si", "Si", "Si", "Si", "Si", "Si", "Si", "Si", "Si", "Si", "Si", "Si", "Si", "Ti", "Ti", "Ti", "Ti", "Ti", "Ti", "Ti", "Ti", "Ga", "Ga", "Sb", "Sb", "Sb", "Sb", "Sb", "Al", "Al", "Al", "Al", "Al", "Sb", "Sb", "Sb", "Sb", "Sb", "Ga", "Ga", "Ga", "Ga", "Ga", "Sb", "Sb", "Sb", "Sb", "Sb", "Al", "Al", "Al", "Al", "Al", "Sb", "Sb", "Sb", "Sb", "Sb", "Ga", "Ga", "Ga", "Ga", "Ga", "Sb", "Sb", "Sb", "Sb", "Sb", "Al", "Al", "Al", "Al", "Al", "Sb", "Sb", "Sb", "Sb", "Sb", "Ga", "Ga", "Ga", "Ga", "Ga", "Sb", "Sb", "Sb", "Sb", "Sb", "Al", "Al", "Al", "Al", "Al", "Sb", "Sb", "Sb", "Sb", "Sb", "Ga", "Ga", "Ga", "Ga", "Ga", "Sb", "Sb", "Sb", "Sb", "Ti", "Sb", "Si", "Si", "Ti", "Ti", "Ti", "Ti", "Ti", "Ti", "Ti", "Ti", "Si", "Si", "Si", "Si", "Si", "Si", "Si", "Si", "Si", "Si", "Si", "Si", "Si", "Si", "Si", "Si", "Ti", "Ti", "Ti", "Ti", "Ti", "Ti", "Ti", "Ti", "Si", "Si", "Si", "Si", "Si", "Si", "Si", "Si", "Si", "Si", "Si", "Si", "Si", "Si", "Si", "Si", "Ti", "Ti", "Ti", "Ti", "Ti", "Ti", "Ti", "Ti"], "cartesian_positions_angstrom": [[2.873, 6.584, -16.918], [-3.693, 4.393, -16.904], [-0.364, 5.479, -16.875], [-2.594, 12.036, -16.878], [-1.222, 2.55, -16.257], [-6.694, 8.004, -16.256], [-3.414, 9.116, -16.264], [-0.168, 10.17, -16.269], [-4.57, 7.095, -15.825], [1.986, 9.237, -15.814], [-1.298, 8.146, -15.841], [0.893, 1.602, -15.776], [-2.161, 5.358, -15.201], [1.141, 6.473, -15.162], [-4.385, 11.902, -15.206], [-5.449, 4.261, -15.141], [-3.223, 2.984, -14.822], [-5.361, 9.55, -14.786], [0.1, 4.057, -14.681], [-2.128, 10.628, -14.734], [0.332, 8.697, -14.035], [-2.913, 7.598, -14.014], [-0.74, 1.007, -13.988], [-6.169, 6.465, -13.981], [-0.648, 6.216, -13.307], [-3.895, 5.233, -13.279], [-7.271, 4.475, -12.366], [-1.729, 3.46, -12.587], [2.121, 4.369, -12.431], [-1.803, 9.336, -12.243], [2.095, 8.536, -11.971], [-2.269, 6.769, -11.242], [-6.525, 6.537, -10.822], [-2.261, 11.288, -10.608], [2.156, 6.346, -10.61], [-2.16, 1.954, -10.456], [-4.292, 6.554, -9.357], [-0.176, 6.523, -9.351], [0.093, 2.195, -9.126], [-4.411, 2.311, -9.126], [-4.39, 10.86, -9.104], [-4.338, 4.477, -7.658], [-4.34, 8.644, -7.674], [0.004, 0.005, -7.64], [-0.029, 4.418, -7.687], [-0.031, 8.701, -7.738], [-6.537, 4.358, -6.152], [2.179, 4.358, -6.152], [2.179, 8.716, -6.152], [-2.179, 4.358, -6.152], [-2.179, 8.716, -6.152], [-2.179, 10.896, -4.608], [-6.537, 6.537, -4.608], [2.179, 6.537, -4.608], [-2.179, 2.179, -4.608], [-2.179, 6.537, -4.608], [-4.358, 2.179, -3.064], [-4.358, 6.537, -3.064], [-4.358, 10.896, -3.064], [0.0, 2.179, -3.064], [0.0, 6.537, -3.064], [-4.358, 4.358, -1.532], [-4.358, 8.716, -1.532], [0.0, 0.0, -1.532], [0.0, 4.358, -1.532], [0.0, 8.716, -1.532], [-6.537, 4.358, 0.0], [2.179, 4.358, 0.0], [2.179, 8.716, 0.0], [-2.179, 4.358, 0.0], [-2.179, 8.716, 0.0], [-2.179, 10.896, 1.544], [-6.537, 6.537, 1.544], [2.179, 6.537, 1.544], [-2.179, 2.179, 1.544], [-2.179, 6.537, 1.544], [-4.358, 2.179, 3.088], [-4.358, 6.537, 3.088], [-4.358, 10.896, 3.088], [0.0, 2.179, 3.088], [0.0, 6.537, 3.088], [-4.358, 4.358, 4.62], [-4.358, 8.716, 4.62], [0.0, 0.0, 4.62], [0.0, 4.358, 4.62], [0.0, 8.716, 4.62], [-6.537, 4.358, 6.152], [2.179, 4.358, 6.152], [2.179, 8.716, 6.152], [-2.179, 4.358, 6.152], [-2.179, 8.716, 6.152], [-2.185, 10.904, 7.704], [-6.509, 6.559, 7.645], [2.094, 6.54, 7.717], [-2.106, 2.174, 7.722], [-2.155, 6.519, 7.659], [-4.346, 6.582, 9.163], [-4.403, 10.776, 9.195], [0.12, 2.24, 9.252], [-0.083, 6.697, 9.299], [0.039, 10.858, 9.249], [-3.426, 8.679, 10.556], [-4.294, 13.006, 10.557], [-4.42, 4.424, 10.639], [-0.945, 8.817, 10.808], [-0.064, 4.463, 10.77], [-6.552, 3.649, 12.166], [2.492, 9.299, 12.146], [-2.307, 4.455, 12.305], [1.725, 5.594, 12.44], [-4.119, 2.11, 12.52], [-4.41, 7.945, 12.957], [-1.123, 8.922, 13.427], [1.072, 2.489, 13.502], [-5.431, 5.552, 13.955], [-8.613, 4.496, 13.976], [1.105, 7.745, 13.966], [-2.084, 6.641, 14.034], [-1.823, 11.221, 14.673], [-5.184, 10.117, 14.684], [0.309, 4.664, 14.729], [-2.947, 3.615, 14.817], [0.449, 10.006, 15.077], [-2.91, 8.912, 15.07], [-0.743, 2.297, 15.102], [-6.19, 7.782, 15.196], [2.783, 8.26, 15.754], [-3.755, 6.016, 15.797], [-7.021, 4.975, 15.828], [-0.465, 7.123, 15.819], [-3.809, 11.644, 16.173], [1.643, 6.214, 16.23], [-4.914, 4.013, 16.246], [-1.62, 5.116, 16.267], [-4.661, 8.763, 16.86], [0.755, 3.278, 16.883], [-1.365, 9.846, 16.826], [-2.462, 2.204, 16.899], [-2.423, 7.494, 17.386], [-5.681, 6.402, 17.432], [0.859, 8.572, 17.41], [-0.24, 0.933, 17.439], [-3.217, 4.439, 18.114], [-6.499, 3.353, 18.111], [0.054, 5.528, 18.126], [-5.394, 10.977, 18.088], [-0.982, 3.17, 18.661], [0.104, 10.8, 18.621], [-6.433, 8.623, 18.63], [-3.155, 9.719, 18.608], [2.512, 9.028, 19.297], [-0.755, 7.938, 19.28], [-7.293, 5.764, 19.3], [-4.015, 6.854, 19.291], [-4.081, 12.464, 19.7], [1.372, 7.016, 19.702], [-5.168, 4.846, 19.699], [-1.898, 5.927, 19.706], [-4.941, 9.603, 20.352], [0.52, 4.154, 20.385], [-1.668, 10.697, 20.357], [-2.766, 3.059, 20.376], [-2.701, 8.346, 20.886], [-5.958, 7.243, 20.892], [0.558, 9.429, 20.878], [-0.523, 1.794, 20.898], [-3.505, 5.292, 21.576], [-6.77, 4.214, 21.556], [-0.231, 6.374, 21.571], [3.035, 7.467, 21.567]]}}, {"contact_face": "(010)", "contact_strains_percent": [-2.3, -3.4], "area_angstrom2": 95.0, "formula": "Al20Ga25Sb46Si80Ti48", "electron_barrier_eV": 0.47, "hole_barrier_eV": 0.38, "interface_energy_J_per_m2": 1.09, "k_mesh": [4, 4, 1], "largest_force_eV_per_angstrom": 0.077, "relaxation_settled": true, "thickest_mixed_layer_angstrom": 0.0, "contact_atoms": 128, "contact_atoms_over_3.6_angstrom_from_the_semiconductors": 99, "structure_from_the_learned_potential": {"lattice_angstrom": [[4.358, 8.716, 0.0], [-8.716, 4.358, 0.0], [2.705, 1.817, 46.293]], "species": ["Ti", "Ti", "Ti", "Ti", "Ti", "Ti", "Ti", "Ti", "Si", "Si", "Si", "Si", "Si", "Si", "Si", "Si", "Si", "Si", "Si", "Si", "Si", "Si", "Si", "Ti", "Si", "Ti", "Ti", "Ti", "Ti", "Ti", "Ti", "Ti", "Ga", "Ga", "Ga", "Ga", "Sb", "Sb", "Sb", "Sb", "Sb", "Al", "Al", "Al", "Al", "Al", "Sb", "Sb", "Sb", "Sb", "Sb", "Ga", "Ga", "Ga", "Ga", "Ga", "Sb", "Sb", "Sb", "Sb", "Sb", "Al", "Al", "Al", "Al", "Al", "Sb", "Sb", "Sb", "Sb", "Sb", "Ga", "Ga", "Ga", "Ga", "Ga", "Sb", "Sb", "Sb", "Sb", "Sb", "Al", "Al", "Al", "Al", "Al", "Sb", "Sb", "Sb", "Sb", "Sb", "Ga", "Ga", "Ga", "Ga", "Ga", "Sb", "Sb", "Sb", "Sb", "Sb", "Al", "Al", "Al", "Al", "Al", "Sb", "Sb", "Sb", "Sb", "Sb", "Ga", "Ga", "Ga", "Ga", "Ga", "Sb", "Sb", "Sb", "Sb", "Ga", "Sb", "Sb", "Ti", "Ti", "Ti", "Ti", "Ti", "Ti", "Ti", "Ti", "Si", "Si", "Si", "Si", "Si", "Si", "Si", "Si", "Si", "Si", "Si", "Si", "Si", "Si", "Si", "Si", "Ti", "Ti", "Ti", "Ti", "Ti", "Ti", "Ti", "Ti", "Si", "Si", "Si", "Si", "Si", "Si", "Si", "Si", "Si", "Si", "Si", "Si", "Si", "Si", "Si", "Si", "Ti", "Ti", "Ti", "Ti", "Ti", "Ti", "Ti", "Ti", "Si", "Si", "Si", "Si", "Si", "Si", "Si", "Si", "Si", "Si", "Si", "Si", "Si", "Si", "Si", "Si", "Ti", "Ti", "Ti", "Ti", "Ti", "Ti", "Ti", "Ti", "Si", "Si", "Si", "Si", "Si", "Si", "Si", "Si", "Si", "Si", "Si", "Si", "Si", "Si", "Si", "Si"], "cartesian_positions_angstrom": [[-2.821, 8.162, -17.843], [-1.683, 4.938, -17.838], [0.456, 9.279, -17.82], [-0.6, 1.658, -17.822], [-3.923, 11.462, -17.822], [-5.01, 3.826, -17.813], [1.546, 6.017, -17.8], [-6.093, 7.074, -17.797], [-2.756, 2.774, -17.184], [-3.886, 5.981, -17.186], [-1.77, 10.336, -17.162], [-4.996, 9.265, -17.155], [2.646, 8.221, -17.129], [-0.626, 7.092, -17.084], [-7.206, 4.912, -17.014], [0.454, 3.832, -17.004], [-4.475, 7.585, -15.59], [3.176, 6.548, -15.552], [-3.341, 4.402, -15.507], [-2.171, 1.175, -15.492], [-1.16, 8.72, -15.467], [-2.315, 11.916, -15.445], [-0.059, 5.545, -15.316], [-0.066, 10.917, -15.302], [0.961, 2.175, -15.277], [-3.377, 9.723, -15.018], [2.104, 4.368, -15.0], [-5.56, 5.381, -14.982], [-1.176, 3.376, -14.97], [1.072, 7.747, -14.97], [-2.29, 6.576, -14.892], [4.276, 8.674, -14.747], [-0.106, 9.56, -13.113], [-4.434, 3.59, -13.094], [-4.988, 7.212, -13.094], [-5.07, 10.357, -13.068], [-6.93, 4.558, -12.421], [2.387, 8.654, -12.395], [-2.536, 8.634, -12.334], [-1.975, 4.33, -12.325], [1.422, 4.415, -12.277], [-2.197, 10.97, -10.903], [-6.562, 6.614, -10.76], [-2.091, 2.151, -10.766], [2.289, 6.545, -10.754], [-2.145, 6.485, -10.739], [-0.001, 10.886, -9.322], [-4.36, 6.495, -9.238], [0.054, 6.597, -9.232], [-4.286, 10.891, -9.196], [0.023, 2.173, -9.15], [-4.366, 4.319, -7.703], [-4.347, 8.689, -7.693], [0.003, -0.016, -7.659], [-0.007, 4.397, -7.69], [-0.009, 8.753, -7.695], [-6.537, 4.358, -6.152], [2.179, 4.358, -6.152], [2.179, 8.716, -6.152], [-2.179, 4.358, -6.152], [-2.179, 8.716, -6.152], [-2.179, 10.896, -4.608], [-6.537, 6.537, -4.608], [2.179, 6.537, -4.608], [-2.179, 2.179, -4.608], [-2.179, 6.537, -4.608], [-4.358, 2.179, -3.064], [-4.358, 6.537, -3.064], [-4.358, 10.896, -3.064], [0.0, 2.179, -3.064], [0.0, 6.537, -3.064], [-4.358, 4.358, -1.532], [-4.358, 8.716, -1.532], [0.0, 0.0, -1.532], [0.0, 4.358, -1.532], [0.0, 8.716, -1.532], [-6.537, 4.358, 0.0], [2.179, 4.358, 0.0], [2.179, 8.716, 0.0], [-2.179, 4.358, 0.0], [-2.179, 8.716, 0.0], [-2.179, 10.896, 1.544], [-6.537, 6.537, 1.544], [2.179, 6.537, 1.544], [-2.179, 2.179, 1.544], [-2.179, 6.537, 1.544], [-4.358, 2.179, 3.088], [-4.358, 6.537, 3.088], [-4.358, 10.896, 3.088], [0.0, 2.179, 3.088], [0.0, 6.537, 3.088], [-4.358, 4.358, 4.62], [-4.358, 8.716, 4.62], [0.0, 0.0, 4.62], [0.0, 4.358, 4.62], [0.0, 8.716, 4.62], [-6.537, 4.358, 6.152], [2.179, 4.358, 6.152], [2.179, 8.716, 6.152], [-2.179, 4.358, 6.152], [-2.179, 8.716, 6.152], [-2.16, 10.892, 7.697], [-6.481, 6.53, 7.712], [2.137, 6.548, 7.651], [-2.141, 2.163, 7.685], [-2.236, 6.553, 7.707], [-4.408, 10.978, 9.152], [0.048, 10.748, 9.207], [-0.027, 6.543, 9.2], [0.041, 2.12, 9.244], [-4.358, 6.589, 9.366], [-0.02, 4.321, 10.671], [-4.29, 4.213, 10.702], [-4.521, 8.953, 10.867], [4.326, 8.691, 10.851], [-0.03, 8.609, 10.979], [-6.492, 3.795, 12.277], [-2.102, 4.078, 12.324], [-2.226, 9.628, 12.334], [1.898, 4.792, 12.424], [-0.694, 6.521, 12.646], [2.218, 8.917, 12.668], [-4.547, 6.729, 13.093], [1.09, 6.728, 14.649], [-1.311, 2.378, 14.666], [-4.476, 12.226, 14.73], [-0.118, 9.971, 14.739], [-2.327, 5.626, 14.768], [-5.602, 4.618, 14.832], [-3.336, 8.851, 14.835], [-6.576, 7.846, 14.863], [-1.137, 7.774, 15.102], [-0.102, 4.543, 15.162], [-7.802, 5.7, 15.165], [-2.299, 11.095, 15.242], [-3.461, 3.46, 15.233], [-5.467, 10.022, 15.271], [2.06, 8.919, 15.417], [-4.45, 6.733, 15.612], [-0.638, 6.191, 16.829], [-1.715, 9.424, 16.843], [-7.221, 4.041, 16.853], [0.417, 2.934, 16.872], [-2.868, 1.868, 16.938], [2.65, 7.261, 16.945], [-3.915, 5.028, 17.014], [-5.006, 8.438, 17.02], [1.508, 5.112, 17.61], [-0.667, 0.766, 17.612], [-1.723, 4.017, 17.613], [0.452, 8.355, 17.616], [-6.116, 6.2, 17.625], [-5.049, 2.906, 17.625], [-3.883, 10.569, 17.632], [-2.81, 7.266, 17.632], [-6.646, 7.835, 19.597], [-5.563, 4.562, 19.599], [-2.283, 5.642, 19.605], [-1.203, 2.387, 19.601], [-4.466, 12.194, 19.598], [-3.366, 8.915, 19.603], [-0.11, 10.002, 19.597], [0.988, 6.734, 19.6], [-5.548, 10.011, 19.614], [-4.464, 6.738, 19.624], [-1.189, 7.82, 19.615], [-0.106, 4.56, 19.612], [-7.742, 5.655, 19.611], [-2.287, 11.097, 19.624], [-3.384, 3.465, 19.614], [2.07, 8.918, 19.616], [-5.009, 8.372, 21.602], [-3.924, 5.097, 21.604], [-0.648, 6.188, 21.613], [0.437, 2.928, 21.608], [-7.193, 4.018, 21.61], [-1.738, 9.455, 21.611], [-2.836, 1.834, 21.605], [2.62, 7.282, 21.604], [1.53, 5.104, 22.252], [-6.101, 6.195, 22.243], [-2.831, 7.276, 22.235], [-1.744, 4.012, 22.243], [-0.656, 0.75, 22.239], [-3.918, 10.551, 22.236], [-5.016, 2.922, 22.243], [0.44, 8.369, 22.242], [-6.64, 7.827, 23.867], [-5.558, 4.557, 23.861], [-2.286, 5.645, 23.86], [-1.196, 2.382, 23.864], [-4.462, 12.187, 23.852], [-3.373, 8.913, 23.851], [-0.108, 10.002, 23.861], [0.988, 6.739, 23.866], [-0.103, 4.56, 24.496], [-7.734, 5.651, 24.49], [-4.462, 6.735, 24.485], [-3.378, 3.468, 24.493], [2.079, 8.92, 24.485], [-5.544, 10.008, 24.485], [-2.29, 11.092, 24.491], [-1.197, 7.821, 24.492], [0.445, 2.936, 26.483], [-7.195, 4.016, 26.478], [-3.93, 5.097, 26.486], [-2.836, 1.835, 26.48], [2.631, 7.29, 26.478], [-5.002, 8.371, 26.482], [-1.748, 9.451, 26.476], [-0.644, 6.19, 26.483], [1.543, 5.111, 26.486], [-6.1, 6.195, 26.489], [-2.831, 7.269, 26.505], [-1.744, 4.015, 26.5], [-0.65, 0.756, 26.505], [-3.918, 10.548, 26.507], [-5.021, 2.916, 26.488], [0.443, 8.369, 26.483]]}, "structure_relaxed_in_r2scan": {"lattice_angstrom": [[4.358, 8.716, 0.0], [-8.716, 4.358, 0.0], [2.702, 1.831, 46.396]], "species": ["Ti", "Ti", "Ti", "Ti", "Ti", "Ti", "Ti", "Ti", "Si", "Si", "Si", "Si", "Si", "Si", "Si", "Si", "Si", "Si", "Si", "Si", "Si", "Si", "Si", "Ti", "Si", "Ti", "Ti", "Ti", "Ti", "Ti", "Ti", "Ti", "Ga", "Ga", "Ga", "Ga", "Sb", "Sb", "Sb", "Sb", "Sb", "Al", "Al", "Al", "Al", "Al", "Sb", "Sb", "Sb", "Sb", "Sb", "Ga", "Ga", "Ga", "Ga", "Ga", "Sb", "Sb", "Sb", "Sb", "Sb", "Al", "Al", "Al", "Al", "Al", "Sb", "Sb", "Sb", "Sb", "Sb", "Ga", "Ga", "Ga", "Ga", "Ga", "Sb", "Sb", "Sb", "Sb", "Sb", "Al", "Al", "Al", "Al", "Al", "Sb", "Sb", "Sb", "Sb", "Sb", "Ga", "Ga", "Ga", "Ga", "Ga", "Sb", "Sb", "Sb", "Sb", "Sb", "Al", "Al", "Al", "Al", "Al", "Sb", "Sb", "Sb", "Sb", "Sb", "Ga", "Ga", "Ga", "Ga", "Ga", "Sb", "Sb", "Sb", "Sb", "Ga", "Sb", "Sb", "Ti", "Ti", "Ti", "Ti", "Ti", "Ti", "Ti", "Ti", "Si", "Si", "Si", "Si", "Si", "Si", "Si", "Si", "Si", "Si", "Si", "Si", "Si", "Si", "Si", "Si", "Ti", "Ti", "Ti", "Ti", "Ti", "Ti", "Ti", "Ti", "Si", "Si", "Si", "Si", "Si", "Si", "Si", "Si", "Si", "Si", "Si", "Si", "Si", "Si", "Si", "Si", "Ti", "Ti", "Ti", "Ti", "Ti", "Ti", "Ti", "Ti", "Si", "Si", "Si", "Si", "Si", "Si", "Si", "Si", "Si", "Si", "Si", "Si", "Si", "Si", "Si", "Si", "Ti", "Ti", "Ti", "Ti", "Ti", "Ti", "Ti", "Ti", "Si", "Si", "Si", "Si", "Si", "Si", "Si", "Si", "Si", "Si", "Si", "Si", "Si", "Si", "Si", "Si"], "cartesian_positions_angstrom": [[-2.803, 8.149, -17.861], [-1.688, 4.921, -17.847], [0.457, 9.25, -17.836], [-0.604, 1.644, -17.841], [-3.907, 11.464, -17.839], [-5.01, 3.825, -17.828], [1.555, 5.999, -17.823], [-6.085, 7.078, -17.825], [-2.771, 2.745, -17.205], [-3.885, 5.976, -17.211], [-1.749, 10.326, -17.176], [-4.981, 9.26, -17.179], [2.654, 8.201, -17.126], [-0.614, 7.065, -17.084], [-7.211, 4.928, -17.001], [0.46, 3.821, -17.004], [-4.442, 7.586, -15.632], [3.19, 6.529, -15.568], [-3.355, 4.392, -15.572], [-2.178, 1.153, -15.522], [-1.152, 8.702, -15.494], [-2.295, 11.922, -15.489], [-0.05, 5.517, -15.342], [-0.063, 10.905, -15.312], [0.951, 2.179, -15.297], [-3.344, 9.72, -15.054], [2.147, 4.354, -15.027], [-5.538, 5.406, -14.982], [-1.219, 3.351, -15.006], [1.067, 7.712, -14.99], [-2.288, 6.56, -14.865], [4.276, 8.649, -14.714], [-0.135, 9.539, -13.16], [-4.325, 3.595, -13.15], [-4.897, 7.266, -13.149], [-4.967, 10.313, -13.06], [-6.864, 4.532, -12.44], [2.377, 8.655, -12.416], [-2.505, 8.64, -12.268], [-1.935, 4.335, -12.308], [1.512, 4.449, -12.272], [-2.224, 10.987, -10.848], [-6.562, 6.604, -10.762], [-2.116, 2.146, -10.779], [2.242, 6.572, -10.749], [-2.15, 6.468, -10.706], [-0.004, 10.893, -9.294], [-4.37, 6.5, -9.222], [0.043, 6.592, -9.194], [-4.327, 10.913, -9.184], [0.01, 2.173, -9.163], [-4.363, 4.328, -7.691], [-4.348, 8.699, -7.69], [0.003, 0.002, -7.651], [-0.006, 4.383, -7.682], [-0.01, 8.756, -7.679], [-6.537, 4.358, -6.152], [2.179, 4.358, -6.152], [2.179, 8.716, -6.152], [-2.179, 4.358, -6.152], [-2.179, 8.716, -6.152], [-2.179, 10.896, -4.608], [-6.537, 6.537, -4.608], [2.179, 6.537, -4.608], [-2.179, 2.179, -4.608], [-2.179, 6.537, -4.608], [-4.358, 2.179, -3.064], [-4.358, 6.537, -3.064], [-4.358, 10.896, -3.064], [0.0, 2.179, -3.064], [0.0, 6.537, -3.064], [-4.358, 4.358, -1.532], [-4.358, 8.716, -1.532], [0.0, 0.0, -1.532], [0.0, 4.358, -1.532], [0.0, 8.716, -1.532], [-6.537, 4.358, 0.0], [2.179, 4.358, 0.0], [2.179, 8.716, 0.0], [-2.179, 4.358, 0.0], [-2.179, 8.716, 0.0], [-2.179, 10.896, 1.544], [-6.537, 6.537, 1.544], [2.179, 6.537, 1.544], [-2.179, 2.179, 1.544], [-2.179, 6.537, 1.544], [-4.358, 2.179, 3.088], [-4.358, 6.537, 3.088], [-4.358, 10.896, 3.088], [0.0, 2.179, 3.088], [0.0, 6.537, 3.088], [-4.358, 4.358, 4.62], [-4.358, 8.716, 4.62], [0.0, 0.0, 4.62], [0.0, 4.358, 4.62], [0.0, 8.716, 4.62], [-6.537, 4.358, 6.152], [2.179, 4.358, 6.152], [2.179, 8.716, 6.152], [-2.179, 4.358, 6.152], [-2.179, 8.716, 6.152], [-2.15, 10.893, 7.713], [-6.493, 6.528, 7.699], [2.145, 6.549, 7.65], [-2.168, 2.159, 7.7], [-2.232, 6.551, 7.683], [-4.409, 10.984, 9.172], [0.038, 10.74, 9.271], [-0.028, 6.573, 9.166], [0.03, 2.138, 9.236], [-4.357, 6.592, 9.312], [-0.033, 4.36, 10.627], [-4.264, 4.25, 10.706], [-4.586, 8.917, 10.818], [4.34, 8.718, 10.848], [-0.162, 8.582, 11.05], [-6.481, 3.849, 12.275], [-2.086, 4.052, 12.307], [-2.359, 9.678, 12.356], [1.868, 4.776, 12.391], [-0.736, 6.538, 12.648], [2.233, 8.926, 12.73], [-4.533, 6.766, 13.043], [1.096, 6.714, 14.647], [-1.308, 2.39, 14.661], [-4.472, 12.216, 14.732], [-0.099, 9.981, 14.735], [-2.324, 5.623, 14.76], [-5.587, 4.617, 14.839], [-3.336, 8.857, 14.847], [-6.563, 7.84, 14.832], [-1.124, 7.784, 15.136], [-0.088, 4.54, 15.123], [-7.794, 5.7, 15.172], [-2.284, 11.096, 15.235], [-3.459, 3.46, 15.317], [-5.453, 10.022, 15.318], [2.06, 8.911, 15.452], [-4.443, 6.728, 15.58], [-0.632, 6.183, 16.794], [-1.703, 9.432, 16.836], [-7.214, 4.047, 16.84], [0.424, 2.934, 16.838], [-2.851, 1.86, 16.962], [2.638, 7.253, 16.961], [-3.907, 5.056, 17.035], [-5.003, 8.412, 17.023], [1.516, 5.104, 17.608], [-0.659, 0.757, 17.611], [-1.722, 4.011, 17.608], [0.449, 8.358, 17.616], [-6.111, 6.201, 17.633], [-5.031, 2.91, 17.615], [-3.891, 10.566, 17.614], [-2.805, 7.272, 17.638], [-6.645, 7.827, 19.611], [-5.558, 4.559, 19.608], [-2.274, 5.644, 19.612], [-1.195, 2.382, 19.609], [-4.459, 12.186, 19.605], [-3.362, 8.916, 19.611], [-0.107, 10.004, 19.608], [0.989, 6.728, 19.606], [-5.544, 10.006, 19.626], [-4.458, 6.738, 19.638], [-1.185, 7.823, 19.621], [-0.103, 4.556, 19.619], [-7.737, 5.649, 19.618], [-2.282, 11.096, 19.627], [-3.377, 3.466, 19.627], [2.073, 8.915, 19.628], [-5.006, 8.373, 21.642], [-3.917, 5.101, 21.639], [-0.645, 6.189, 21.649], [0.439, 2.924, 21.645], [-7.187, 4.013, 21.645], [-1.736, 9.46, 21.647], [-2.83, 1.834, 21.641], [2.623, 7.281, 21.64], [1.533, 5.102, 22.288], [-6.096, 6.193, 22.288], [-2.828, 7.28, 22.287], [-1.74, 4.012, 22.288], [-0.65, 0.744, 22.287], [-3.915, 10.551, 22.29], [-5.007, 2.923, 22.289], [0.444, 8.37, 22.287], [-6.642, 7.827, 23.891], [-5.553, 4.558, 23.888], [-2.284, 5.646, 23.888], [-1.193, 2.38, 23.888], [-4.459, 12.185, 23.889], [-3.372, 8.916, 23.89], [-0.104, 10.004, 23.887], [0.987, 6.736, 23.888], [-0.106, 4.559, 24.538], [-7.731, 5.647, 24.528], [-4.463, 6.737, 24.523], [-3.373, 3.468, 24.537], [2.078, 8.915, 24.522], [-5.548, 10.008, 24.528], [-2.283, 11.094, 24.534], [-1.194, 7.824, 24.529], [0.447, 2.925, 26.552], [-7.187, 4.018, 26.549], [-3.929, 5.106, 26.555], [-2.828, 1.826, 26.547], [2.627, 7.282, 26.552], [-5.005, 8.372, 26.557], [-1.739, 9.454, 26.545], [-0.648, 6.192, 26.551], [1.544, 5.107, 26.561], [-6.096, 6.198, 26.564], [-2.834, 7.275, 26.58], [-1.742, 4.013, 26.569], [-0.647, 0.749, 26.579], [-3.918, 10.549, 26.577], [-5.013, 2.922, 26.56], [0.447, 8.365, 26.553]]}}], "notes_on_the_results": {"notes": ["the search could add or remove atoms at the chemical potentials given, as if from a reservoir, and the interface energy includes what that gained; had the two crystals been their only source, with pure elements left over or the alloy's proportions shifted, the same cells would give 1.68 J/m², or less if those elements reacted in turn", "along (001) this ordered alloy is a stack of pure planes, and the search tried only three of each face's four endings, so which parent compound's layer meets the contact, and a surplus of up to a plane, may come from that limit or from only a slight preference"]}, "run_times": ["structure search with the learned potential PET-MAD, 2 runs (170 to 219 atoms): 1,214 to 1,369 s each on 16 vCPUs (AMD EPYC).", "r²SCAN relaxation in our DFT code (170 atoms): 362 s on 16 vCPUs (AMD EPYC).", "r²SCAN single point in our DFT code (170 atoms): 597 s on 60 vCPUs (Intel Xeon).", "r²SCAN relaxation in our DFT code (219 atoms): 236 s on 60 vCPUs (AMD EPYC).", "r²SCAN single point in our DFT code (219 atoms): 289 s on 60 vCPUs (Intel Xeon)."]}